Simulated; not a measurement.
{"formula": "Mg4CoO5", "space_group": "P-1", "property": "electric field gradients and quadrupole couplings", "method": {"name": "r²SCAN+U (U = 2.3 eV on Co)", "program": "dft", "known_error": "In our tests on 74 crystals, none a known magnet or with a U, 83 quadrupole couplings lay typically 10% from the measured ones, but small ones can be far off, and in four salts with nearly degenerate d orbitals Fe's Mössbauer splittings were mostly 1.6 to 3 times too large."}, "notes": ["The gradients are for atoms at rest. Vzz is the tensor's principal value of largest size. A coupling is the size of eQVzz/h, for the isotope's tabulated quadrupole moment Q (Stone, IAEA, INDC(NDS)-0833, 2021). A site's number counts its element's sites in the structure's order.", "The gradients are those of the magnetic state, whose order, uneven filling of the orbitals or slight distortion can give a site a gradient or an asymmetry that the structure's symmetry forbids. Where it makes a site's atoms differ, the largest is given. An NQR line leaves out the hyperfine field of that order, which would split it.", "The remaining notes are on the crystal's structure and ground state.", "In our tests on oxides, the gap in r²SCAN with a U missed measured ones by 0.5 eV on average, and was about as often too wide as too narrow.", "r²SCAN+U can choose the wrong magnetic order, or give one to a crystal that really has none."], "caution": "The crystal's structure or ground state is in some doubt; see the notes after the results.", "values": {"sites": {"Mg1": {"Vzz_1e21_V_per_m2": 0.27, "asymmetry": 0.18, "isotope": "25Mg", "quadrupole_coupling_size_MHz": 1.29, "highest_NQR_line_MHz": 0.384}, "Mg2": {"Vzz_1e21_V_per_m2": -0.3, "asymmetry": 0.65, "isotope": "25Mg", "quadrupole_coupling_size_MHz": 1.44, "highest_NQR_line_MHz": 0.403}, "Mg3": {"Vzz_1e21_V_per_m2": 0.197, "asymmetry": 0.56, "isotope": "25Mg", "quadrupole_coupling_size_MHz": 0.946, "highest_NQR_line_MHz": 0.269}, "Mg4": {"Vzz_1e21_V_per_m2": -0.111, "asymmetry": 0.56, "isotope": "25Mg", "quadrupole_coupling_size_MHz": 0.534, "highest_NQR_line_MHz": 0.152}, "Mg5": {"Vzz_1e21_V_per_m2": 0.126, "asymmetry": 0.61, "isotope": "25Mg", "quadrupole_coupling_size_MHz": 0.607, "highest_NQR_line_MHz": 0.172}, "Co": {"Vzz_1e21_V_per_m2": 10.5, "asymmetry": 0.21, "Vzz_axis": "at 53° to its shortest bond (to O)", "isotope": "59Co", "quadrupole_coupling_size_MHz": 107, "highest_NQR_line_MHz": 22.8}, "O1": {"Vzz_1e21_V_per_m2": 1.82, "asymmetry": 0.23, "isotope": "17O", "quadrupole_coupling_size_MHz": 1.13, "highest_NQR_line_MHz": 0.334}, "O2": {"Vzz_1e21_V_per_m2": 1.76, "asymmetry": 0.26, "isotope": "17O", "quadrupole_coupling_size_MHz": 1.09, "highest_NQR_line_MHz": 0.323}, "O3": {"Vzz_1e21_V_per_m2": 1.82, "asymmetry": 0.27, "isotope": "17O", "quadrupole_coupling_size_MHz": 1.13, "highest_NQR_line_MHz": 0.333}, "O4": {"Vzz_1e21_V_per_m2": -1.84, "asymmetry": 0.21, "isotope": "17O", "quadrupole_coupling_size_MHz": 1.14, "highest_NQR_line_MHz": 0.339}, "O5": {"Vzz_1e21_V_per_m2": 1.72, "asymmetry": 0.21, "isotope": "17O", "quadrupole_coupling_size_MHz": 1.06, "highest_NQR_line_MHz": 0.316}}}, "structure": {"cell": {"a": 5.16, "b": 5.165, "c": 7.892, "alpha": 109.11, "beta": 102.65, "gamma": 99.5}, "sites": [["Mg", "1a", 0, 0, 0], ["Mg", "1f", 0.5, 0, 0.5], ["Mg", "2i", 0.1019, 0.2017, 0.6999], ["Mg", "2i", 0.2, 0.4002, 0.4], ["Mg", "2i", 0.3011, 0.6039, 0.1001], ["Co", "2i", 0.4, 0.7997, 0.8], ["O", "2i", 0.0457, 0.5986, 0.8507], ["O", "2i", 0.147, 0.799, 0.5468], ["O", "2i", 0.2454, 0.9982, 0.2502], ["O", "2i", 0.3474, 0.205, 0.9489], ["O", "2i", 0.4505, 0.3942, 0.6477]], "relaxed_in": "r²SCAN+U (U = 2.3 eV on Co)", "starting_structure": "a calculated one from the Open Quantum Materials Database"}, "ground_state": {"method": "r²SCAN+U", "program": "dft", "energy_above_hull_meV_per_atom": 2, "magnetic_order": "antiferromagnetic"}, "notes_on_the_results": {"notes": ["By Löwdin's projections, Co's d orbitals hold 7.28 electrons, and dxy + dx²−y² − (dxz + dyz)/2 − dz² is +0.41, with z along the axis of Vzz. These counts move charge from anions to cations, so they compare only between sites with like neighbours, and to about 0.03 electron. A positive imbalance makes Vzz more positive, but uneven p orbitals, which aren't counted, often outweigh it.", "The remaining notes are on the crystal's structure and ground state.", "The electrons with a U may settle in several states, and this is the lowest that a search found in this cell."]}, "run_times": {"this_property": ["r²SCAN+U single point with electric field gradients (40 atoms, 120 k-points, spin-polarised): 57 s on 16 vCPUs (AMD EPYC).", "r²SCAN+U single point (40 atoms, 120 k-points, spin-polarised): 76 s on 16 vCPUs (AMD EPYC).", "Together these used 35 vCPU-minutes."]}}